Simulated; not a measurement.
{"formula": "Cs2LiAmCl6", "space_group": "Fm-3m", "property": "Bader charges", "method": {"name": "r²SCAN+rVV10, with Bader's analysis of the density", "program": "our DFT code", "known_error": "In our tests on over 100 crystals, our DFT code's and VASP's mean charges of an element differed by 0.01 e in the median, and by about 0.3 e at most, in perchlorates, where our DFT code's match a calculation with all the electrons."}, "notes": ["A Bader charge is not an oxidation state: in a salt it's usually smaller, and in an alloy it also counts how the atoms share the space.", "Our own script averages the atoms' charges, and gives any maximum of the density on a bond between two like atoms of a non-metal or metalloid to those atoms.", "The values leave out spin–orbit coupling.", "The remaining notes are on the crystal's structure and ground state.", "Nearly all the compounds of Am from which the hull is built are copies of like elements' compounds, so a missing competing phase is likelier than usual.", "A partly filled 5f shell has several states in r²SCAN, and a calculation can end in one that is up to 0.1 eV per atom above the lowest, with another gap and another ranking of the magnetic orders. In our tests against measurement, r²SCAN bound trivalent americium too weakly, by about 0.8 eV for each Am atom, and tetravalent by 0.4. So it can make americium divalent where it really isn't.", "The ground state's moments on americium are the spins alone, without the orbital moments that spin–orbit coupling brings. In trivalent americium, the usual kind, the orbital moment cancels the spin, so americium may really have no moment.", "r²SCAN puts the filled 5f levels of americium too high and the empty ones too low, so the real gap may be much wider than r²SCAN's, as it was by 1.5 to 2 eV in our tests of three dioxides.", "With spin–orbit coupling a gap in r²SCAN+rVV10 is usually too narrow, so it needn't be nearer the real one than the gap without.", "r²SCAN+rVV10 can choose the wrong magnetic order, or give one to a crystal that really has none."], "caution": "The crystal's structure or ground state is in some doubt; see the notes after the results.", "values": {"mean_charges_e": {"Cs": 0.88, "Li": 0.92, "Am": 1.99, "Cl": -0.78}, "mean_basin_volumes_Å3": {"Cs": 37.1, "Li": 3.7, "Am": 19.2, "Cl": 32.0}}, "structure": {"cell": {"a": 10.495}, "sites": [["Cs", "8c", 0.25, 0.25, 0.25], ["Li", "4a", 0, 0, 0], ["Am", "4b", 0.5, 0.5, 0.5], ["Cl", "24e", 0.2435, 0, 0]], "relaxed_in": "r²SCAN+rVV10", "starting_structure": "a guess, made by putting other elements into another crystal's structure, with its cell estimated from like compounds, by learned potentials and a fit to DFT's volumes"}, "ground_state": {"method": "r²SCAN+rVV10", "program": "our DFT code", "energy_above_hull_meV_per_atom": 0, "magnetic_order": "ferromagnetic", "kind_of_order_is_decided_in_this_method": false}, "notes_on_the_results": {"notes": ["The remaining notes are on the crystal's structure and ground state.", "A distortion to a lower symmetry strains the crystal by up to 0.8% and shifts atoms by up to 0.02 Å, which is averaged out in the structure that is given."]}, "run_times": {"this_property": ["Our DFT code, r²SCAN+rVV10 single point with Bader charges (10 atoms, 5×5×5 k-mesh, spin-polarised): 1.8 min on 4 vCPUs (Intel Xeon)."]}}